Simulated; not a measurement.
{"formula": "Mo2SbS2", "space_group": "P2_1/m", "property": "optical response and colour of a metal", "method": {"name": "r²SCAN", "program": "dft", "known_error": "In our tests on 21 metals, its reflectance near 633 nm missed the measured one by 4 percentage points in the median, but by 19 to 28 in copper, TiN and AuAl₂, and in an earlier test by 38 in VN."}, "notes": ["The spectrum is that of independent particles, without local fields or spin–orbit coupling. The free electrons' damping isn't calculated, but taken as 0.1 eV. The transitions between bands are smeared by 0.1 eV, and their lifetimes, which would smooth peaks and dips, are left out.", "A reflectance is a flat surface's at normal incidence, and the colour is that of its mirror reflection in daylight. They and ε are means over polarisations. The film is free-standing and has that mean ε, and the sunlight is AM1.5G. The sphere is far smaller than the wavelength, and a value for a range is a mean over photon energy.", "The lowest plasmon is taken as the first energy at which ε₁ rises through zero with an ε₂ under 2, or under 5 if that zero is sharp. The strongest peak of energy loss can lie far higher. Over 8 eV ε₁ often grazes zero, so the plasmon can be many eV wide, and another zero could have counted. Its energy hasn't been tested against measurement."], "values": {"unscreened_plasma_energy_of_free_electrons_eV": 2.69, "least_unscreened_plasma_energy_over_polarisations_eV": 1.3, "polarisation_of_plasmon_and_onset": "in the direction in which the crystal conducts best", "lowest_plasmon_eV": 21.7, "interband_onset_eV": null, "reflectance_percent": {"450 nm": 44, "550 nm": 41, "633 nm": 39, "650 nm": 39}, "permittivity_at_633_nm": {"ε1": 15, "ε2": 8.9}, "interband_ε2": {"0.5 eV": 9.5, "0.75 eV": 11, "1 eV": 9.1, "1.25 eV": 9.8, "1.5 eV": 7.7, "2 eV": 9.5, "3 eV": 15, "5 eV": 11}, "colour_CIELAB": {"L*": 70, "a*": 0, "b*": -3, "C*": 3}, "sunlight_absorbed_by_an_opaque_piece_percent": 59, "daylight_through_a_10_nm_film_percent": 32, "width_of_hyperbolic_range_eV": 0.25, "absorption_of_a_small_sphere_in_water_um2_per_um3": {"400 to 700 nm": 6.9, "700 to 1350 nm": 4.5}, "mean_interband_ε2_from_800_to_2500_nm": 9.6}, "structure": {"cell": {"a": 6.556, "b": 3.203, "c": 9.499, "beta": 105.71}, "sites": [["Mo", "2e", 0.1031, 0.25, 0.1128], ["Mo", "2e", 0.3397, 0.25, 0.5208], ["Sb", "2e", 0.0016, 0.25, 0.6612], ["S", "2e", 0.4724, 0.25, 0.3114], ["S", "2e", 0.7355, 0.25, 0.0053]], "relaxed_in": "r²SCAN", "starting_structure": "a measured one from the Crystallography Open Database"}, "ground_state": {"method": "r²SCAN", "program": "dft", "energy_above_hull_meV_per_atom": 0, "magnetic_order": "none"}, "notes_on_the_results": {"notes": ["The free electrons' plasma energy is 2.69 eV (4.0 along b, 1.9 at 38° from c and 1.3 at 23° from a). The plasmon is given for light polarised in the direction in which the crystal conducts best. That polarisation's ε₁ first rises through zero at 0.84 eV, but with an ε₂ of 12 that is too damped to count as a plasmon. The lowest zero that is sharp, or has little loss, is the plasmon at 21.70 eV.", "Up to 8 eV, the mean ε₂ of the transitions between bands has a local peak of 18 at 3.5 eV. For light polarised in the direction in which the crystal conducts best, the ε₂ of the transitions between bands is already over 1 at 0.3 eV, the lowest energy that is looked at, so no onset is given. A clear window, in which it stays under 1 just above the plasmon, is looked for only where the plasmon lies under 5 eV.", "At 633 nm, depending on the polarisation, the reflectance runs from 38 to 43%, a contrast of 5 points.", "Between 0.5 and 5 eV, a small sphere of it in water absorbs with its most prominent peak at 0.98 eV, where its cross-section for each volume is 4.7 μm² per μm³ and ε is 3.9 + 11i for the polarisation that absorbs most. By 5 eV that cross-section has risen further, to 44. The sphere's plasmon needs ε₁ near −3.5 and a small ε₂.", "From 0.45 eV to 0.70 eV the crystal is hyperbolic: ε₁ is negative for one polarisation and positive for another, and in both larger in size than ε₂. The loss matters least at 0.59 eV, where ε is −28 + 12i along b and 12 + 5.1i at 21° from a. Its lower end is set by the positive ε₁, where ε is 8.2 + 8.3i at 19° from a. Its upper end is set by the negative ε₁, where ε is −9.7 + 9.9i along b."]}, "run_times": {"this_property": ["r²SCAN single point with independent-particle optics (10 atoms, 330 k-points, 76 empty bands): 8.1 min on 16 vCPUs (AMD EPYC)."]}}